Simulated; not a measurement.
{"material": "amorphous Ge₆₀Ta₄₀ oxide", "family": "optical oxide films and glasses", "design": {"base": "Ge", "second": "Ta", "second_percent": 40, "third": null, "third_percent": 0, "fourth": null, "fourth_percent": 0}, "nominal_atomic_percent": {"Ge": 18.75, "O": 68.75, "Ta": 12.5}, "method": "One cell of this glass, which learned potentials quenched from the melt and DFT then relaxed. One cell's values scatter about the glass's. Springs kept the hot anions from pairing. So fast a quench leaves more disorder than a real glass has, and the composition may really crystallise or unmix. VASP then calculated the cells in r²SCAN+rVV10 at one k-point, without spin. A cell counts as relaxed if no force is over 0.15 eV/Å. A learned potential proposes how the ions follow a strain or a field, and directions in which it slides are pinned. That can leave one cell's modulus a fifth too high. The moduli are Voigt's averages, an upper bound. Neighbours are counted within 1.32 times the cation's usual distance to its three nearest anions, and their means are over the cations. The mean bond length averages each kind of bond's median. The formation energy is from the elements' crystals and molecules, whose runs had their own cutoff and k-meshes, with no correction. The electrons' responses are plain r²SCAN's. The spectrum is of independent electrons on a finer mesh, with the empty bands raised by HSE06's shift. Tauc's line is fitted where α is 30,000 to 200,000 per cm, and no gap is given where it ends well below the cells' lowest transitions. The index is at 633 nm, from ε∞ in a finite field, with that spectrum's dispersion.", "check_against_measurements": {"summary": "Against measurements on dense films and bulk glasses of oxides and oxynitrides, this method's mean error, and its root-mean-square error in a change, were: density 1% low and 5% (45 cases); Young's modulus 18% low and 21% (29 cases); index 1% high and 3% (34 cases); dielectric constant κ 3% low and 37% (76 cases); Tauc gap 13% low and 23% (31 cases, and 1 with no value). Over amorphous materials of all sorts, they were 1% high and 2% for 50 bond lengths, and 1% high and 13% for 53 coordination numbers. No formation energy or thermal conductivity was compared.", "properties": {"density": {"bar": "met", "least_change_taken_as_resolved": "12%"}, "Young's modulus": {"bar": "missed, with an error in a change of 21% (23% among films), against a bar of 11% and 64% for predicting no change", "least_change_taken_as_resolved": "26%"}, "refractive index": {"bar": "missed, with an error in a change of 4.1% among films, against a bar of 3.5% and 19% for predicting no change", "least_change_taken_as_resolved": "7%"}, "dielectric constant κ": {"bar": "missed, with an error in a change of 37% (45% among films), against a bar of 15% and 90% for predicting no change", "least_change_taken_as_resolved": "57%"}, "Tauc gap": {"bar": "missed, with an error in a change of 23%, against a bar of 9% and 39% for predicting no change", "least_change_taken_as_resolved": "26%"}, "mean bond length": {"bar": "missed, with an error in a change of 2.7% among films, against a bar of 2% and 22% for predicting no change", "least_change_taken_as_resolved": "4%"}, "mean coordination number": {"bar": "missed, with an error in a change of 13% (15% among films), against a bar of 10% and 69% for predicting no change", "least_change_taken_as_resolved": "17%"}}}, "atoms_in_the_cell": {"Ge": 18, "O": 66, "Ta": 12}, "density_g_per_cm3": 5.312, "youngs_modulus_gpa": 59.345, "mean_coordination": 4.767, "mean_bond_length_angstrom": 1.85, "formation_energy_ev_per_atom": -2.267, "static_dielectric_constant": 9.867, "refractive_index": 1.847, "tauc_gap_ev": 5.074, "bulk_modulus_gpa": 36.476, "shear_modulus_gpa": 24.147, "electronic_dielectric_constant": 3.306, "hse06_gap_between_levels_at_gamma_ev": 5.022, "failures": [], "structure_from_the_learned_potential": {"cubic_cell_side_angstrom": 11.356, "positions_angstrom": {"Ge": [[8.456, 5.544, 3.225], [0.391, 4.576, 7.402], [3.566, 6.848, 9.803], [6.142, 4.754, 5.594], [1.94, 9.242, 6.256], [7.854, 3.438, 10.775], [1.824, 3.609, 4.598], [8.79, 8.31, 4.461], [8.752, 6.048, 9.322], [3.055, 0.756, 0.25], [9.028, 2.145, 1.789], [4.264, 9.668, 0.138], [5.146, 8.661, 8.372], [3.483, 5.464, 3.078], [9.118, 5.846, 6.329], [4.898, 3.027, 8.006], [1.757, 0.791, 3.077], [11.321, 9.906, 3.966]], "O": [[6.736, 10.885, 2.639], [5.733, 3.767, 4.286], [3.148, 4.74, 4.658], [7.9, 5.245, 5.123], [11.032, 8.194, 10.771], [5.229, 9.039, 6.504], [8.232, 6.563, 7.687], [7.628, 4.794, 9.712], [10.025, 4.497, 6.924], [1.097, 4.211, 3.096], [10.737, 2.353, 2.085], [5.441, 6.319, 5.779], [7.744, 2.552, 2.868], [6.877, 11.207, 10.55], [2.966, 10.89, 3.255], [2.952, 10.646, 10.655], [3.582, 3.976, 8.558], [4.554, 10.304, 8.524], [1.501, 8.705, 7.863], [3.261, 8.744, 1.242], [8.477, 7.113, 10.711], [10.103, 8.493, 8.329], [4.485, 0.01, 1.059], [4.686, 9.265, 3.505], [2.207, 6.574, 2.558], [9.644, 9.603, 3.669], [5.951, 9.336, 0.623], [2.296, 1.988, 4.221], [4.335, 7.055, 8.215], [1.821, 1.244, 1.387], [9.803, 7.091, 5.341], [7.017, 5.169, 2.389], [7.033, 8.089, 4.367], [0.184, 0.215, 3.53], [3.115, 2.226, 10.636], [8.444, 2.205, 9.667], [6.497, 3.16, 0.482], [2.867, 10.7, 6.382], [1.844, 7.04, 9.942], [1.127, 4.058, 0.277], [8.633, 0.663, 1.007], [10.479, 5.944, 9.291], [0.992, 8.897, 2.974], [0.341, 9.586, 5.631], [0.803, 6.269, 7.393], [2.869, 8.246, 5.101], [5.841, 2.199, 9.217], [8.832, 9.239, 1.021], [4.317, 4.388, 2.018], [8.485, 9.306, 6.032], [6.487, 0.34, 7.392], [5.237, 0.108, 5.02], [9.197, 3.553, 0.588], [8.925, 7.214, 2.857], [9.831, 4.546, 3.194], [3.582, 5.35, 10.707], [8.752, 11.029, 8.473], [4.458, 8.331, 10.241], [4.121, 1.723, 7.116], [0.966, 3.857, 8.898], [5.022, 1.789, 2.751], [1.031, 3.571, 6.124], [6.138, 3.9, 7.096], [10.59, 5.969, 1.106], [6.901, 8.707, 8.656], [4.438, 6.916, 3.422]], "Ta": [[6.01, 3.43, 2.37], [8.515, 9.311, 7.845], [7.445, 10.476, 0.935], [4.631, 11.301, 6.845], [11.189, 4.203, 1.722], [2.826, 8.35, 2.995], [0.374, 7.506, 8.85], [4.958, 11.325, 3.196], [5.266, 8.002, 4.897], [7.242, 0.857, 9.061], [2.405, 3.902, 10.165], [9.787, 7.606, 0.588]]}}, "structure_relaxed_by_dft": {"cubic_cell_side_angstrom": 11.233, "positions_angstrom": {"Ge": [[8.338, 5.524, 3.169], [0.303, 4.442, 7.366], [3.766, 6.536, 9.618], [6.074, 4.697, 5.53], [1.95, 9.165, 6.241], [7.744, 3.398, 10.666], [1.827, 3.497, 4.651], [8.637, 8.251, 4.387], [8.706, 5.972, 9.235], [2.974, 0.833, 0.189], [8.868, 2.102, 1.826], [4.12, 9.587, 0.01], [5.15, 8.585, 8.286], [3.258, 5.386, 3.073], [9.065, 5.797, 6.237], [4.867, 3.12, 7.999], [1.72, 0.786, 3.061], [11.15, 9.826, 3.994]], "O": [[6.652, 10.713, 2.558], [5.616, 3.645, 4.292], [3.057, 4.735, 4.722], [7.791, 5.245, 5.052], [11.207, 7.946, 10.671], [5.123, 8.963, 6.451], [8.231, 6.586, 7.61], [7.502, 4.814, 9.676], [9.803, 4.361, 6.877], [1.145, 4.093, 3.111], [10.587, 2.293, 2.137], [5.317, 6.245, 5.647], [7.6, 2.507, 2.917], [6.798, 11.145, 10.375], [2.863, 10.684, 3.201], [2.824, 10.624, 10.434], [3.607, 4.181, 8.494], [4.685, 10.302, 8.477], [1.701, 8.461, 7.841], [3.107, 8.654, 1.116], [8.531, 7.136, 10.559], [10.159, 8.358, 8.27], [4.372, 11.23, 0.993], [4.619, 9.127, 3.327], [2.016, 6.518, 2.509], [9.465, 9.602, 3.659], [5.831, 9.208, 0.445], [2.382, 1.911, 4.222], [4.684, 6.827, 8.144], [1.756, 1.264, 1.377], [9.718, 7.024, 5.2], [6.881, 5.129, 2.372], [6.888, 8.035, 4.294], [0.16, 0.275, 3.627], [3.078, 2.334, 10.523], [8.441, 2.236, 9.531], [6.394, 3.093, 0.497], [2.806, 10.659, 6.418], [1.988, 6.256, 9.524], [1.116, 4.107, 0.345], [8.495, 0.67, 0.951], [10.426, 5.753, 9.198], [0.851, 8.812, 2.917], [0.318, 9.448, 5.656], [0.63, 6.158, 7.157], [2.855, 8.225, 5.021], [5.84, 2.265, 9.17], [8.83, 9.202, 0.901], [4.144, 4.289, 2.068], [8.368, 9.166, 6.001], [6.474, 0.532, 7.192], [5.119, 0.076, 4.94], [9.068, 3.521, 0.639], [8.797, 7.2, 2.762], [9.737, 4.539, 3.252], [3.818, 5.261, 10.811], [8.711, 10.889, 8.363], [4.152, 8.277, 9.951], [4.058, 1.825, 7.099], [0.968, 3.742, 8.827], [4.89, 1.744, 2.671], [0.925, 3.389, 6.103], [6.145, 3.933, 7.073], [10.396, 5.855, 1.1], [6.893, 8.642, 8.642], [4.254, 6.844, 3.334]], "Ta": [[5.861, 3.388, 2.36], [8.519, 9.134, 7.805], [7.339, 10.334, 0.837], [4.599, 0.048, 6.799], [11.039, 4.131, 1.78], [2.724, 8.298, 2.884], [0.485, 7.294, 8.759], [4.873, 11.152, 3.112], [5.109, 7.92, 4.819], [7.237, 0.901, 8.89], [2.366, 4.053, 10.121], [9.823, 7.563, 0.602]]}}, "run_times": ["melt and quench on the learned potential PET-MAD-S 1.6 (with VASP's single points, to correct its pressure), 6 runs (96 to 99 atoms): 6,059 to 8,557 s each on 4 vCPUs (AMD EPYC, Intel Xeon).", "r²SCAN+rVV10 relaxation in VASP, 6 runs (96 to 99 atoms): 685 to 2,013 s each on 16 vCPUs (AMD EPYC, Intel Xeon).", "r²SCAN response to a field in VASP, 4 runs (96 to 99 atoms): 2,676 to 3,212 s each on 16 vCPUs (AMD EPYC).", "r²SCAN+rVV10 force constants in VASP, 4 runs (96 to 99 atoms): 918 to 1,197 s each on 16 vCPUs (AMD EPYC, Intel Xeon).", "r²SCAN+rVV10 elastic constants in VASP, 6 runs (96 to 99 atoms): 1,663 to 2,878 s each on 16 vCPUs (AMD EPYC, Intel Xeon).", "HSE06 levels in VASP, 4 runs (96 to 99 atoms): 217 to 373 s each on 16 vCPUs (AMD EPYC).", "r²SCAN optical spectrum in VASP, 4 runs (96 to 99 atoms): 687 to 1,211 s each on 16 vCPUs (AMD EPYC).", "r²SCAN response to a field in VASP (again, by damped steps, as the Born charges had missed their sum rule) (96 atoms): 3,639 s on 16 vCPUs (AMD EPYC)."]}